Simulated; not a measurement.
{"formula": "Ti2CdC", "space_group": "P6_3/mmc", "property": "phonon-limited electrical resistivity", "method": {"name": "Harmonic phonons and their coupling to the electrons by linear response in r²SCAN, without spin–orbit coupling, and then the Boltzmann equation, whose result our own script scales to the converged plasma energy", "program": "dft", "known_error": "In our tests it gave 0.35 to 1.6 times the measured resistivities of 37 compounds, and typically 0.85 times."}, "notes": ["The mesh of phonons stands for a supercell 12 Å wide. The electrons' smearing of 0.4 eV, with which the phonons were calculated, can hide a weak charge-density wave. For the sums over the Fermi surface, the phonons and their coupling were interpolated onto a much denser mesh.", "The resistivity that is given without an axis is the inverse of the conductivity's mean over directions, the mean free path is a mean too, and the plasma energy a root mean square.", "The wire is a square one along the best of three directions at right angles, whose walls scatter every electron diffusely. Wires in other directions may differ: in our two tests on cubic metals, they gave up to 7% more in NiAl, and about twice as much in ReO₃.", "In our tests on 20 superconductors, λ in r²SCAN was typically 1.5 times the value inferred from experiment.", "The remaining notes are on the crystal's structure and ground state.", "A real form can lie above another if it is made at high pressure or temperature. DFT can also misrank two forms, as r²SCAN puts rutile above anatase, and hcp Co above bcc."], "caution": "Some of these results are doubtful; see the notes after them.", "values": {"resistivity_300K_microohm_cm": 16, "resistivity_by_axis_300K_microohm_cm": {"a": 12, "c": 64}, "resistivity_rise_300K_percent_per_K": 0.4, "resistivity_77K_microohm_cm": 2.1, "resistivity_of_8nm_wire_along_best_of_three_axes_300K_microohm_cm": 20, "current_weighted_mean_free_path_300K_nm": 9.5, "drude_lifetime_300K_fs": 17, "electronic_thermal_conductivity_by_wiedemann_franz_300K_W_per_m_K": 45, "plasma_energy_eV": 4.2, "plasma_energy_by_axis_eV": {"a": 4.9, "c": 1.9}, "root_mean_square_fermi_speed_1e6_m_per_s": 0.48, "states_of_both_spins_at_fermi_level_per_eV_per_atom": 0.43, "electron_phonon_coupling_lambda": 0.23, "transport_electron_phonon_coupling": 0.27, "phonon_energy_below_which_half_of_the_transport_coupling_lies_meV": 25, "phonon_energy_below_which_half_of_the_resistivity_at_77K_lies_meV": 12}, "structure": {"cell": {"a": 3.087, "c": 14.459}, "sites": [["Ti", "4f", "1/3", "2/3", 0.578], ["Cd", "2c", "1/3", "2/3", 0.25], ["C", "2a", 0, 0, 0]], "relaxed_in": "r²SCAN", "starting_structure": "a calculated one from the Materials Project"}, "ground_state": {"method": "r²SCAN", "program": "dft", "energy_above_hull_meV_per_atom": 14, "magnetic_order": "none"}, "notes_on_the_results": {"notes": ["The density of states is averaged over much less than 0.1 eV, and a mean over that range differs from it.", "In μΩ cm, the resistivity is 1207 times the transport coupling, λ_tr, over the square of the plasma energy in eV, times 0.88 for how fully 300 K excites the phonons, and times 1.00 for the rest: the current favours the states that scatter least, and the bands change within kT of the Fermi level. The rise with temperature and the value at 77 K are by Ziman's formula, which at 77 K lay 10 to 80% above the full Boltzmann equation in our tests.", "The mean free path isn't scaled to the converged plasma energy, and its convergence with the mesh for the Fermi surface wasn't checked. With an eighth of the points on the mesh for the Fermi surface, the resistivity comes out 1% lower, and the wire's differs by 1%. The full mesh's density of states is within 3% of the converged one. The phonons' own mesh wasn't refined. At q = (0, 0, 0.5) and q = (0.5, 0, 0.5) in the reciprocal axes of the cell that is given, where a distortion would double the primitive cell, the phonons are merely interpolated, so an instability there could be missed.", "The remaining notes are on the crystal's structure and ground state.", "The crystal lies 14 meV per atom above another structure of this formula, one from Alexandria in space group R-3m."]}, "run_times": {"this_property": ["r²SCAN single point, 2 runs (8 atoms): 4 s (128 k-points) and 9 s (1,024 k-points) on 4 vCPUs (AMD EPYC 9R45).", "r²SCAN relaxation (8 atoms, 432 k-points, 3 steps): 6 s on 4 vCPUs (Intel Xeon 6975P-C).", "r²SCAN DFPT electron–phonon coupling with its ground state, Boltzmann resistivity and Eliashberg equations (8 atoms, 432 k-points, 16-point q-mesh, 8,192-point fine k- and q-mesh): 19 min on 60 vCPUs (Intel Xeon).", "Together these used 19 vCPU-hours."]}}